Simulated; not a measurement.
{"formula": "RbSb4F13", "space_group": "I4/m", "property": "dielectric response", "method": {"name": "r²SCAN perturbation theory for the field, and r²SCAN+rVV10 finite displacements for the vibrations, at 0 K", "program": "dft", "known_error": "In our tests against measurements, in r²SCAN, electronic permittivities of main-group and closed-shell compounds were typically 4% too high (65 crystals)."}, "notes": ["The indices and the reflectance, at normal incidence, hold well below the gap and above the vibrations, and the polarisability is by Clausius and Mossotti's relation. A single permittivity is a mean over directions, and the single index and the reflectance follow from the mean electronic permittivity. The principal indices are listed lowest first, and the birefringence is their spread.", "Tensors have x along a and y in the plane of a and b, and a Born tensor is that of the atom at its site's listed position, with a row for each direction of the field. An element's sites are numbered in the structure's order.", "The listed frequencies are harmonic, at Γ and transverse, with each degenerate set given once, and a negative one is imaginary. Stability away from Γ wasn't calculated.", "The values leave out spin–orbit coupling.", "The remaining notes are on the crystal's structure and ground state.", "The gap of a halide in r²SCAN+rVV10 is typically 25 to 35% too narrow, by our tests."], "caution": "The crystal's structure or ground state is in some doubt; see the notes after the results.", "values": {"static_permittivity": null, "electronic_permittivity": 2.65, "ionic_permittivity": null, "refractive_index": 1.63, "principal_refractive_indices": [1.602, 1.64, 1.64], "birefringence": 0.038, "reflectance_below_the_gap": 0.057, "electronic_polarisability_Å3_per_formula_unit": 24.1, "static_permittivity_tensor": null, "electronic_permittivity_tensor": [[2.69, 0, 0], [0, 2.69, 0], [0, 0, 2.57]], "born_charges_e": [{"site": "Rb", "mean": 1.33, "tensor": [[1.2, -0.08, 0], [0.08, 1.2, 0], [0, 0, 1.57]]}, {"site": "Sb", "mean": 3.38, "tensor": [[3.9, -0.24, 0], [-0.19, 3.3, 0], [0, 0, 2.93]]}, {"site": "F1", "mean": -1.52, "tensor": [[-1.87, -0.15, 0], [0.15, -1.87, 0], [0, 0, -0.81]]}, {"site": "F2", "mean": -1.2, "tensor": [[-1.67, 0.81, 0], [0.44, -1.05, 0], [0, 0, -0.87]]}, {"site": "F3", "mean": -1.07, "tensor": [[-1.07, 0.29, 0.29], [0.39, -1.0, -0.18], [0.5, -0.2, -1.13]]}], "infrared_active_frequencies_cm-1": [-122, 65, 75, 124, 125, 140, 157, 206, 240, 277, 279, 490, 539, 581], "permittivity_that_each_adds": null, "other_optical_frequencies_cm-1": [-27, -24, 10, 64, 101, 108, 108, 123, 126, 138, 185, 200, 222, 224, 243, 248, 295, 301, 486, 499, 526, 544, 569, 609], "highest_polar_longitudinal_frequency_cm-1": 607}, "structure": {"cell": {"a": 9.95, "c": 5.753}, "sites": [["Rb", "2a", 0, 0, 0], ["Sb", "8h", 0.2233, 0.4976, 0], ["F", "2b", 0, 0, 0.5], ["F", "8h", 0.0654, 0.6178, 0], ["F", "16i", 0.1151, 0.2087, 0.2596]], "relaxed_in": "r²SCAN+rVV10", "starting_structure": "a calculated one from the Materials Cloud three-dimensional crystals database, as copied in the data set Massive Atomic Diversity"}, "ground_state": {"method": "r²SCAN+rVV10", "program": "dft", "energy_above_hull_meV_per_atom": 71, "magnetic_order": "none"}, "notes_on_the_results": {"notes": ["The static permittivity is too unsure to count as a result. A vibration at Γ is imaginary, at 122i cm⁻¹, so in r²SCAN+rVV10 the crystal would distort, unless zero-point motion or heat holds it. The ions' response holds only at a minimum. From the electrons and the real vibrations alone, the static permittivity would be 6.34 in the plane of a and b and 6.80 along c, with a mean of 6.50. That leaves out a polar vibration that came out imaginary or at zero, so a real crystal's value may be far higher for a field along that vibration's dipole.", "The lowest optical vibration's kinetic energy is 71% F and 27% Sb, and the highest one's 85% F and 15% Sb.", "By site, the lowest vibration's kinetic energy is 48% F1, 27% Sb and 20% F3.", "The structure's symmetry forbids piezoelectricity.", "The remaining notes are on the crystal's structure and ground state.", "The crystal lies 71 meV per atom above another structure of this formula, one built by analogy with a form of KSb₄F₁₃, in space group I-4."]}, "run_times": {"this_property": ["r²SCAN+rVV10 finite-difference Γ-point phonons with their ground state (18 atoms, 32 k-points): 86 s on 16 vCPUs (Intel Xeon).", "r²SCAN DFPT permittivity and Born charges with their ground state (18 atoms, 32 k-points, further k-points of its own for the field's response): 12 s on 4 vCPUs (AMD EPYC 9R45).", "Together these used 24 vCPU-minutes."]}}